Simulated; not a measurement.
{"material": "amorphous SiO₂/largely crystalline HfO₂ with an oxide layer of 75% Sn and 25% Tc", "family": "dipole layers between amorphous silica and largely crystalline hafnia", "design": {"dopant": "Tc", "codopant": "Sn", "share": 75}, "added_cations_1e14_per_cm2": {"Sn": 5.44, "Tc": 1.81}, "method": "Learned potentials made this structure. NEP89 quenched the two films, and PET-MAD relaxed them, and then, with every mass set to 25 u, melted the middle of the stack at 5000 K, held it at 3200 K for 4.5 ps, cooled it to 1400 K in 9 ps and then to 100 K, and relaxed it. r²SCAN at 500 eV (PAW, Γ point, dipole correction) then relaxed it for up to 12 steps, towards 0.12 eV/Å. Atoms tagged 0 stayed where the potentials put them, and those tagged 2 moved as one body. The undoped stacks' and crystalline oxides' values were calculated beforehand in the DFT code, with the same PAW files. A threshold shift is the vacuum step of a blank, which is the same stack with a layer of HfO₂, less this stack's. In trials with Tc alone, no chain of bonds joined the silica to the hafnia in 8 of 11 cells. The shift of such a cell is that of two separate faces with the oxide between them, and not of a bonded gate stack.", "check_against_measurements": "This method missed its check: for six elements, differences between mean shifts were 0.32 V off, where 0.25 was allowed and predicting no change gives 0.44. That supports a large change's direction, and not its size. The other quantities are unchecked. No measured shift was compared for Sn. No measured shift was compared for Tc.", "limits": "There is no silicon channel, gate metal or fixed charge, and the layer was put at the interface by hand. The potentials have no explicit long-range electrostatics. PET-MAD's energies favour large dipoles more than r²SCAN's do, so it probably exaggerates differences between layers. The slab's free faces can set its gap. The melt's height is fixed by an assumed volume for each oxide, which the added thickness mostly repeats.", "note": "This is one small glass. Its step scatters from glass to glass by 0.6 to 1.2 V, depending on the layer, so only the mean of many is a prediction. A state's shares are as the DFT code divides it among the atoms, and another division would give other shares.", "zero_of_the_shifts": "The blank only adds HfO₂ to HfO₂, which should shift nothing, yet its vacuum step lies 0.26 ± 0.05 V from that of the stack with no layer, for an unknown cause. So the zero of these shifts is unsure by about that much, and those from the blank were mostly more negative than the measured ones.", "threshold_shift_of_all_cells_V": {"mean": 0.016, "standard_error": 0.079, "cells": 110, "mean_from_the_stack_with_no_layer": 0.303}, "r2SCAN": {"vacuum_step_hafnia_less_silica_eV": -2.051, "slab_gap_eV": 0.809, "highest_filled_state_shares": {"O": 0.94, "Si": 0.02, "Hf": 0.04, "Sn": 0.0, "Tc": 0.0}, "lowest_empty_state_shares": {"O": 0.49, "Si": 0.0, "Hf": 0.02, "Sn": 0.01, "Tc": 0.48}, "threshold_shift_V": 1.083, "largest_force_left_eV_per_angstrom": 0.238, "dopants": {"Sn": {"effective_coordination_number": 5.0, "oxygen_bond_angstrom": 2.029, "share_of_its_oxygens_on_Si": 0.05, "share_of_its_oxygens_on_Hf": 0.59}, "Tc": {"effective_coordination_number": 4.22, "oxygen_bond_angstrom": 1.743, "share_of_its_oxygens_on_Si": 0.0, "share_of_its_oxygens_on_Hf": 0.33}}, "Si_O_Si_bridges": 47, "oxygens_on_one_Si": 2, "O_O_bonds": 0}, "structure_from_the_learned_potentials": {"cell_angstrom": [10.5, 10.5, 30.0], "elements": "O O O Si O O Si O O Si Si Si O O Si Si O Si O Si O Si Si Si O O Si O Si O O O Si Si O O Si O O Si O O Si O O O O O O O O O O Si O Si Si O O Si O O O O O O O O Si O O O O Hf Hf O O O O O O O O Hf Hf O O Hf O O O Hf O O O O Hf Hf O O O O Hf O Hf O O O Hf O Hf Hf O O O O O Hf Hf Hf O O O Hf Hf O O Hf O Hf O O O Hf O Hf O O O O Hf O Hf O O O O O Sn O O O Tc O Sn O Sn Sn O Sn Sn O O Tc O O O O O O O", "tags": "011011110011110001000010000011011101011110111101000011001110011110001010212112212221211212111111112222111222212212111221122122111222221121122211111111111111111111111111111", "positions_angstrom": [[9.99, 1.163, 5.298], [6.767, 1.222, 10.755], [2.741, 10.451, 11.915], [6.334, 0.602, 7.088], [10.217, 8.273, 9.242], [8.65, 5.119, 11.834], [9.49, 3.727, 11.651], [0.439, 9.589, 11.243], [8.33, 4.993, 7.791], [7.31, 4.896, 9.055], [10.45, 1.944, 9.277], [4.26, 8.687, 9.755], [8.229, 9.496, 10.574], [10.174, 3.252, 10.215], [10.016, 8.405, 7.679], [2.273, 7.023, 6.908], [2.165, 5.665, 6.01], [8.006, 6.521, 11.396], [5.89, 4.426, 8.374], [10.462, 2.546, 6.088], [2.137, 4.033, 8.08], [7.879, 7.685, 5.865], [4.293, 4.341, 11.632], [8.198, 4.75, 6.174], [9.816, 9.944, 7.178], [5.176, 10.099, 6.536], [4.969, 8.501, 6.758], [7.59, 0.715, 6.07], [6.988, 2.732, 11.243], [7.414, 6.265, 9.883], [8.616, 7.689, 7.303], [8.334, 2.684, 12.187], [1.594, 4.83, 12.206], [9.676, 8.764, 10.679], [2.608, 6.528, 8.433], [7.547, 3.614, 9.996], [9.007, 10.452, 5.853], [9.811, 0.323, 15.955], [3.91, 4.618, 10.06], [7.749, 0.338, 9.832], [8.345, 4.371, 19.204], [3.49, 7.952, 6.314], [5.1, 7.17, 12.085], [9.296, 7.48, 11.558], [9.128, 1.066, 9.49], [5.572, 3.333, 11.756], [8.546, 9.016, 5.101], [0.296, 3.914, 12.573], [6.987, 0.029, 8.453], [0.841, 7.789, 6.958], [8.214, 6.169, 5.331], [1.482, 3.083, 5.727], [4.428, 7.319, 10.606], [4.256, 9.952, 12.321], [6.249, 7.796, 6.02], [5.566, 3.624, 6.976], [2.538, 5.119, 9.307], [6.737, 7.164, 12.176], [1.267, 1.082, 9.795], [2.477, 4.132, 6.495], [10.492, 2.224, 7.67], [2.915, 3.85, 12.324], [4.942, 9.796, 10.795], [2.714, 9.284, 9.594], [4.686, 5.669, 12.492], [5.664, 2.043, 7.288], [4.088, 3.887, 6.347], [4.992, 8.235, 8.347], [1.796, 10.244, 10.602], [6.736, 4.058, 5.927], [1.531, 5.292, 10.59], [9.41, 3.754, 5.744], [3.639, 0.346, 22.885], [6.483, 8.848, 19.264], [2.227, 5.603, 23.37], [6.598, 0.296, 15.727], [10.173, 9.233, 20.981], [8.848, 2.104, 24.849], [8.849, 9.1, 24.851], [5.087, 9.331, 17.732], [1.112, 0.354, 23.084], [6.363, 3.855, 23.085], [0.79, 9.104, 24.896], [6.602, 5.569, 19.609], [10.143, 0.353, 24.477], [1.52, 2.108, 17.419], [10.259, 5.581, 21.044], [2.228, 9.103, 23.37], [9.036, 2.215, 17.951], [8.848, 5.605, 24.852], [2.803, 7.568, 19.089], [4.125, 3.637, 20.68], [7.88, 2.124, 21.237], [5.037, 1.873, 20.726], [7.735, 5.599, 21.295], [5.041, 9.153, 20.671], [1.246, 5.63, 19.501], [1.546, 6.223, 15.195], [8.891, 7.348, 22.892], [3.598, 9.101, 24.843], [8.891, 0.349, 22.894], [0.789, 2.104, 24.898], [8.906, 0.395, 20.656], [2.506, 5.732, 21.107], [9.306, 3.726, 20.874], [6.364, 0.356, 23.084], [3.638, 3.85, 22.887], [1.11, 3.853, 23.082], [4.891, 7.353, 24.471], [5.058, 5.454, 21.03], [7.479, 9.104, 23.377], [2.226, 2.104, 23.369], [1.841, 4.292, 15.164], [6.037, 2.104, 24.898], [7.847, 7.309, 19.285], [5.355, 7.102, 19.192], [7.666, 9.162, 21.161], [4.89, 0.352, 24.47], [10.143, 3.853, 24.476], [2.498, 3.875, 16.928], [2.528, 2.12, 21.247], [1.113, 7.352, 23.084], [6.364, 7.355, 23.086], [1.32, 2.054, 19.572], [4.891, 3.853, 24.471], [6.038, 5.603, 24.899], [2.974, 10.266, 16.063], [3.969, 7.25, 20.752], [0.196, 7.357, 19.389], [7.478, 2.104, 23.376], [3.596, 2.101, 24.84], [3.598, 5.604, 24.841], [0.791, 5.602, 24.896], [10.143, 7.352, 24.476], [8.149, 8.804, 16.81], [9.182, 7.351, 20.804], [3.64, 7.349, 22.885], [2.498, 8.995, 21.27], [7.268, 2.806, 16.463], [8.888, 3.852, 22.894], [7.478, 5.604, 23.378], [6.038, 9.106, 24.898], [3.899, 0.322, 20.856], [2.612, 0.28, 19.322], [4.133, 4.991, 16.768], [1.384, 8.965, 17.553], [8.452, 8.983, 14.034], [7.615, 6.668, 15.097], [1.221, 9.12, 19.642], [4.746, 0.454, 13.49], [7.691, 0.02, 18.879], [1.626, 6.112, 13.189], [8.639, 7.968, 15.343], [3.037, 7.359, 15.705], [8.098, 0.589, 16.965], [10.304, 7.343, 15.399], [4.7, 0.597, 15.484], [3.37, 8.459, 17.27], [2.801, 3.704, 19.149], [5.562, 3.756, 17.064], [1.02, 0.295, 16.905], [7.066, 5.113, 17.379], [5.547, 3.857, 19.083], [8.534, 3.876, 17.408], [9.675, 4.542, 16.4], [4.289, 2.363, 16.322], [4.478, 8.422, 12.932], [0.308, 3.822, 19.386], [10.342, 1.919, 20.964], [1.495, 5.551, 17.433], [0.099, 0.318, 18.956]]}, "structure_after_r2SCAN": {"cell_angstrom": [10.5, 10.5, 30.0], "elements": "O O O Si O O Si O O Si Si Si O O Si Si O Si O Si O Si Si Si O O Si O Si O O O Si Si O O Si O O Si O O Si O O O O O O O O O O Si O Si Si O O Si O O O O O O O O Si O O O O Hf Hf O O O O O O O O Hf Hf O O Hf O O O Hf O O O O Hf Hf O O O O Hf O Hf O O O Hf O Hf Hf O O O O O Hf Hf Hf O O O Hf Hf O O Hf O Hf O O O Hf O Hf O O O O Hf O Hf O O O O O Sn O O O Tc O Sn O Sn Sn O Sn Sn O O Tc O O O O O O O", "tags": "011011110011110001000010000011011101011110111101000011001110011110001010212112212221211212111111112222111222212212111221122122111222221121122211111111111111111111111111111", "positions_angstrom": [[9.99, 1.163, 5.298], [6.778, 1.206, 10.733], [2.827, 10.455, 11.898], [6.334, 0.602, 7.088], [10.228, 8.292, 9.244], [8.688, 5.099, 11.839], [9.475, 3.682, 11.621], [0.473, 9.569, 11.27], [8.33, 4.993, 7.791], [7.31, 4.896, 9.055], [10.459, 1.902, 9.264], [4.253, 8.654, 9.732], [8.24, 9.476, 10.594], [10.151, 3.206, 10.192], [10.016, 8.405, 7.679], [2.273, 7.023, 6.908], [2.165, 5.665, 6.01], [8.028, 6.494, 11.394], [5.89, 4.426, 8.374], [10.462, 2.546, 6.088], [2.137, 4.033, 8.08], [7.879, 7.685, 5.865], [4.293, 4.325, 11.573], [8.198, 4.75, 6.174], [9.816, 9.944, 7.178], [5.176, 10.099, 6.536], [4.969, 8.501, 6.758], [7.59, 0.715, 6.07], [6.983, 2.71, 11.223], [7.426, 6.256, 9.89], [8.616, 7.689, 7.303], [8.311, 2.669, 12.193], [1.578, 4.706, 12.071], [9.699, 8.76, 10.689], [2.608, 6.528, 8.433], [7.56, 3.612, 9.997], [9.007, 10.452, 5.853], [10.384, 0.1, 15.484], [3.928, 4.662, 10.016], [7.76, 0.307, 9.826], [9.202, 4.404, 18.506], [3.49, 7.952, 6.314], [5.105, 7.132, 12.061], [9.32, 7.452, 11.541], [9.152, 1.008, 9.487], [5.574, 3.328, 11.724], [8.546, 9.016, 5.101], [0.302, 3.802, 12.536], [6.987, 0.029, 8.453], [0.841, 7.789, 6.958], [8.214, 6.169, 5.331], [1.482, 3.083, 5.727], [4.423, 7.296, 10.594], [4.362, 9.945, 12.225], [6.249, 7.796, 6.02], [5.566, 3.624, 6.976], [2.542, 5.112, 9.268], [6.741, 7.101, 12.176], [1.282, 1.058, 9.798], [2.477, 4.132, 6.495], [10.492, 2.224, 7.67], [2.91, 3.753, 12.173], [4.993, 9.766, 10.703], [2.711, 9.251, 9.606], [4.652, 5.638, 12.472], [5.664, 2.043, 7.288], [4.088, 3.887, 6.347], [4.992, 8.235, 8.347], [1.826, 10.232, 10.618], [6.736, 4.058, 5.927], [1.474, 5.192, 10.492], [9.41, 3.754, 5.744], [4.473, 0.278, 22.294], [7.403, 8.808, 18.593], [3.06, 5.534, 22.779], [7.242, 0.476, 15.133], [10.976, 9.17, 20.446], [9.681, 2.036, 24.259], [9.683, 9.032, 24.26], [5.576, 9.343, 16.826], [1.945, 0.285, 22.494], [7.196, 3.786, 22.494], [1.623, 9.036, 24.306], [7.365, 5.559, 19.018], [10.977, 0.284, 23.886], [2.219, 1.99, 16.913], [11.061, 5.488, 20.53], [3.061, 9.034, 22.78], [10.044, 2.415, 16.93], [9.682, 5.536, 24.261], [3.587, 7.472, 18.496], [4.908, 3.612, 20.117], [8.677, 2.088, 20.614], [5.828, 1.856, 20.083], [8.547, 5.499, 20.673], [5.847, 9.171, 19.911], [2.041, 5.509, 19.025], [1.793, 6.064, 14.941], [9.724, 7.279, 22.302], [4.431, 9.032, 24.252], [9.725, 0.28, 22.303], [1.623, 2.035, 24.307], [9.724, 0.359, 20.077], [3.373, 5.656, 20.553], [10.08, 3.655, 20.309], [7.197, 0.287, 22.494], [4.472, 3.782, 22.296], [1.944, 3.784, 22.491], [5.724, 7.284, 23.881], [5.884, 5.47, 20.419], [8.313, 9.036, 22.787], [3.059, 2.036, 22.779], [2.31, 4.162, 14.756], [6.871, 2.035, 24.307], [8.69, 7.221, 18.675], [6.196, 7.121, 18.534], [8.47, 9.088, 20.469], [5.724, 0.284, 23.88], [10.977, 3.784, 23.885], [3.184, 3.74, 16.383], [3.359, 2.066, 20.674], [1.946, 7.284, 22.493], [7.198, 7.286, 22.496], [2.092, 1.975, 19.051], [5.724, 3.784, 23.88], [6.871, 5.534, 24.308], [3.388, 10.143, 15.493], [4.788, 7.256, 20.124], [1.023, 7.257, 18.915], [8.311, 2.036, 22.786], [4.43, 2.033, 24.25], [4.432, 5.536, 24.251], [1.624, 5.533, 24.306], [10.977, 7.284, 23.885], [8.41, 8.816, 16.468], [9.991, 7.263, 20.233], [4.474, 7.28, 22.294], [3.345, 8.908, 20.686], [7.968, 2.715, 16.061], [9.722, 3.783, 22.303], [8.312, 5.535, 22.788], [6.871, 9.037, 24.307], [4.715, 0.292, 20.255], [3.322, 0.195, 18.795], [4.841, 4.818, 16.058], [1.942, 8.889, 17.112], [8.907, 9.097, 13.698], [8.14, 6.715, 14.642], [1.996, 9.049, 19.138], [5.06, 0.43, 13.287], [8.404, 0.172, 18.297], [1.599, 6.041, 12.975], [9.068, 8.056, 14.983], [3.389, 7.152, 15.175], [8.718, 0.654, 16.37], [10.727, 7.519, 15.196], [5.291, 0.324, 15.261], [3.861, 8.323, 16.615], [3.562, 3.65, 18.61], [6.209, 3.584, 16.52], [1.616, 0.207, 16.378], [7.762, 5.02, 16.609], [6.344, 3.858, 18.499], [9.28, 3.988, 16.762], [10.297, 4.852, 15.731], [4.925, 2.127, 16.093], [4.542, 8.427, 12.884], [1.064, 3.717, 18.874], [11.145, 1.861, 20.478], [2.158, 5.404, 16.999], [0.749, 0.348, 18.442]]}, "run_times": ["melt and quench of 2 cells with the learned potential PET-MAD, 64 runs (171 atoms): 4,347 to 7,940 s each on 4 vCPUs (AMD EPYC).", "r²SCAN relaxation, 126 runs (171 atoms): 133 to 1,594 s each on 16 vCPUs (AMD EPYC, Intel Xeon).", "HSE06 single point, 4 runs (171 atoms): 742 to 1,314 s each on 16 vCPUs (AMD EPYC)."]}